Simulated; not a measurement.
{"formula": "GeSi", "space_group": "F-43m", "property": "orbital make-up of the electronic states", "method": {"name": "r²SCAN, with Löwdin's projections of the states", "program": "our DFT code", "known_error": "In our tests on 61 crystals, our DFT code and VASP agreed within 0.05 eV on a centre and 1 point on a share nine times in ten, but another choice of orbitals often changes a share by 10 to 60% of itself, and typically moves a centre by 0.1 eV, or by 0.3 for an early metal's d and 0.7 for a metal's p."}, "notes": ["Our DFT code projects the states on free atoms' orbitals, made orthogonal by Löwdin's method, and our own script averages over energy, so counts and shares are approximate.", "A shell's centre is the mean energy of the middle 80% of its filled states, over all its element's atoms, and its marks are the means around their 10% and 90% points. Its count includes its share of the bonds, so a formally empty shell has one too.", "Energies are from the valence-band top, and states are counted down to −17 eV. A shell may have gaps between its marks, so its centre is a mean and needn't be a level. Weight in a distant band can pull a mark far out, and the centre too.", "The shares of the highest filled and the lowest empty state are means over any states that are degenerate with them. Those within 0.3 eV can differ, since a flatter band nearby can outweigh that state.", "The rest of the states lies in shells that aren't named, such as most elements' outer s, or in no orbital, as between the atoms."], "structure": {"cell": {"a": 5.545}, "sites": [["Ge", "4a", 0, 0, 0], ["Si", "4c", 0.25, 0.25, 0.25]], "relaxed_in": "r²SCAN", "starting_structure": "a calculated one from the Materials Project"}, "values": {"filled_shells": {"Ge 4s": {"electrons_per_atom": 1.3, "centre_eV": -9.45, "lower_mark_eV": -11.8, "upper_mark_eV": -5.0}, "Ge 4p": {"electrons_per_atom": 2.8, "centre_eV": -3.76, "lower_mark_eV": -8.4, "upper_mark_eV": -1.4}, "Si 3p": {"electrons_per_atom": 2.7, "centre_eV": -3.83, "lower_mark_eV": -9.4, "upper_mark_eV": -1.4}}, "shares_within_0.3_eV_of_the_valence_band_top_percent": {"Ge 4p": 53, "Si 3p": 44, "the rest": 3}, "shares_within_0.3_eV_of_the_conduction_band_bottom_percent": {"Si 3p": 43, "Ge 4s": 20, "Ge 4p": 16, "the rest": 21}, "shares_of_the_highest_filled_state_percent": {"Ge 4p": 54, "Si 3p": 43, "the rest": 3}, "shares_of_the_lowest_empty_state_percent": {"Si 3p": 43, "Ge 4s": 21, "Ge 4p": 16, "the rest": 21}}, "ground_state": {"method": "r²SCAN", "program": "our DFT code", "energy_above_hull_meV_per_atom": 13, "magnetic_order": "none"}, "notes_on_the_results": {"notes": ["The remaining notes are on the crystal's structure and ground state.", "At its size, the gap in r²SCAN is typically 20 to 40% too narrow, by our tests, and can be under half the real one."]}, "run_times": {"this_property": ["Our DFT code, r²SCAN single point with density of states (2 atoms, 9×9×9 k-mesh, 17×17×17 k-mesh for the density of states): 3 s on 4 vCPUs (AMD EPYC)."]}}